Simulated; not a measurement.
{"material": "amorphous SiO₂/largely crystalline HfO₂ with an oxide layer of 50% Mo and 50% Pm", "family": "dipole layers between amorphous silica and largely crystalline hafnia", "design": {"dopant": "Mo", "codopant": "Pm", "share": 50}, "added_cations_1e14_per_cm2": {"Mo": 3.63, "Pm": 3.63}, "method": "Learned potentials made this structure. NEP89 quenched the two films, and PET-MAD relaxed them, and then, with every mass set to 25 u, melted the middle of the stack at 5000 K, held it at 3200 K for 4.5 ps, cooled it to 1400 K in 9 ps and then to 100 K, and relaxed it. r²SCAN in our DFT code at 500 eV (PAW, Γ point, dipole correction) then relaxed it for up to 12 steps, towards 0.12 eV/Å. Atoms tagged 0 stayed where the potentials put them, and those tagged 2 moved as one body. The undoped stacks' and crystalline oxides' values were calculated beforehand in our DFT code, with the same PAW files. A threshold shift is the vacuum step of a blank, which is the same stack with a layer of HfO₂, less this stack's. The learned potential is poor for open 4f shells, so it melted La in place of Pm, and only the DFT relaxation tells the two apart. There Pm is trivalent, with its 4f electrons held in the core, so their levels are left out of the gap.", "check_against_measurements": "This method missed its check: for six elements, differences between mean shifts were 0.32 V off, where 0.25 was allowed and predicting no change gives 0.44. That supports a large change's direction, and not its size. The other quantities are unchecked. No measured shift was compared for Mo. No measured shift was compared for Pm.", "limits": "There is no silicon channel, gate metal or fixed charge, and the layer was put at the interface by hand. The potentials have no explicit long-range electrostatics. PET-MAD's energies favour large dipoles more than r²SCAN's do, so it probably exaggerates differences between layers. The slab's free faces can set its gap. The melt's height is fixed by an assumed volume for each oxide, which the added thickness mostly repeats.", "note": "This is one small glass. Its step scatters from glass to glass by 0.6 to 1.2 V, depending on the layer, so only the mean of many is a prediction. A state's shares are as our DFT code divides it among the atoms, and another division would give other shares.", "caution": "Some of these results are doubtful; see the notes after them.", "zero_of_the_shifts": "The blank only adds HfO₂ to HfO₂, which should shift nothing, yet its vacuum step lies 0.26 ± 0.05 V from that of the stack with no layer, for an unknown cause. So the zero of these shifts is unsure by about that much, and those from the blank were mostly more negative than the measured ones.", "threshold_shift_of_all_cells_V": {"mean": -0.366, "standard_error": 0.074, "cells": 124, "mean_from_the_stack_with_no_layer": -0.095}, "r2SCAN": {"vacuum_step_hafnia_less_silica_eV": -1.575, "slab_gap_eV": 1.775, "highest_filled_state_shares": {"O": 0.95, "Si": 0.04, "Hf": 0.0, "Pm": 0.0, "Mo": 0.0}, "lowest_empty_state_shares": {"O": 0.37, "Si": 0.01, "Hf": 0.02, "Pm": 0.0, "Mo": 0.6}, "threshold_shift_V": 0.05, "largest_force_left_eV_per_angstrom": 0.351, "dopants": {"Mo": {"effective_coordination_number": 3.78, "oxygen_bond_angstrom": 1.778, "share_of_its_oxygens_on_Si": 0.31, "share_of_its_oxygens_on_Hf": 0.25}, "Pm": {"effective_coordination_number": 5.28, "oxygen_bond_angstrom": 2.356, "share_of_its_oxygens_on_Si": 0.52, "share_of_its_oxygens_on_Hf": 0.33}}, "Si_O_Si_bridges": 41, "oxygens_on_one_Si": 14, "O_O_bonds": 0}, "structure_from_the_learned_potentials": {"cell_angstrom": [10.5, 10.5, 30.0], "elements": "O Si Si O O O Si O O O O Si O Si Si O Si Si O O O Si Si O O O O O O O O O Si O O O Si Si O O O Si O O O O Si O Si O Si O O O O Si O O Si Si O O Si Si O O Si O Si O O O Hf O O Hf O O Hf O O O Hf Hf Hf O O Hf O O Hf O O Hf O O O Hf O O O O O O Hf Hf O O O O O O O O O O O Hf Hf O O O O O O Hf Hf O O Hf O O Hf Hf Hf O O O O Hf O Hf Hf Hf O Pm O O O O O Pm O O Mo O O Mo O O O O Mo Mo Pm Pm O O O O", "tags": "11011110011110101111101110110111100101000000001100000110011111001001000012212211222112212211122211111112211121121222122111212212221122222111122111111111111111111111111111", "positions_angstrom": [[1.619, 2.635, 9.494], [1.508, 7.849, 9.318], [0.545, 3.571, 8.775], [1.259, 3.181, 12.079], [10.294, 4.48, 9.909], [7.494, 5.931, 14.037], [4.032, 0.189, 11.674], [4.433, 6.752, 5.188], [5.133, 9.379, 5.684], [7.639, 3.038, 11.987], [4.889, 5.536, 9.445], [9.821, 5.961, 10.381], [2.805, 1.794, 15.666], [8.955, 9.348, 6.825], [6.063, 9.967, 13.65], [5.259, 4.156, 5.244], [10.255, 0.148, 11.927], [1.463, 6.478, 14.745], [9.599, 1.262, 12.817], [8.521, 1.7, 9.799], [3.879, 4.756, 16.495], [8.358, 6.497, 8.079], [1.766, 8.702, 12.393], [5.994, 1.712, 10.074], [3.326, 1.605, 11.358], [4.256, 7.725, 7.626], [8.397, 6.46, 9.713], [7.678, 7.797, 15.966], [6.817, 6.023, 8.002], [5.354, 0.46, 12.59], [2.183, 7.09, 16.044], [4.932, 9.863, 14.855], [5.78, 0.234, 9.42], [9.848, 2.943, 7.801], [9.446, 10.3, 8.039], [0.393, 9.434, 12.797], [4.066, 5.213, 5.622], [1.798, 2.104, 11.051], [5.896, 3.523, 7.655], [5.955, 1.586, 5.729], [10.474, 4.151, 5.512], [6.244, 3.152, 6.109], [1.408, 8.662, 7.862], [2.59, 8.597, 5.621], [10.284, 9.016, 5.9], [8.441, 7.936, 7.399], [7.313, 2.59, 10.507], [0.966, 0.723, 11.01], [6.064, 0.06, 6.343], [7.864, 3.404, 5.922], [1.165, 8.214, 6.329], [2.559, 4.74, 5.175], [1.379, 4.453, 7.678], [7.19, 9.924, 9.474], [1.807, 8.502, 10.756], [1.242, 4.994, 6.126], [0.971, 6.608, 6.158], [2.565, 6.629, 9.239], [6.88, 6.429, 15.401], [8.685, 0.101, 9.486], [4.59, 10.03, 10.275], [7.08, 4.082, 9.829], [9.262, 3.897, 6.587], [3.867, 6.323, 8.415], [9.351, 9.89, 10.771], [5.434, 0.229, 7.843], [4.122, 8.143, 6.028], [0.137, 7.058, 9.526], [6.134, 4.733, 8.716], [9.126, 5.378, 7.228], [7.634, 10.082, 6.186], [3.843, 5.244, 7.222], [3.961, 2.219, 19.696], [5.611, 7.644, 23.008], [5.609, 10.368, 22.815], [0.404, 2.309, 19.458], [9.11, 7.644, 23.007], [7.362, 5.158, 24.77], [0.355, 7.512, 19.394], [2.373, 3.56, 19.045], [9.113, 10.367, 22.815], [0.36, 2.717, 24.82], [9.11, 3.865, 24.396], [9.221, 5.052, 20.637], [7.442, 1.973, 19.298], [3.859, 5.158, 24.77], [9.108, 2.393, 23.007], [5.576, 4.232, 17.544], [3.859, 7.966, 24.822], [7.36, 2.716, 24.825], [9.099, 10.186, 20.765], [0.345, 1.05, 21.146], [6.005, 3.501, 19.549], [9.112, 9.114, 24.398], [0.361, 7.966, 24.821], [0.361, 10.409, 24.772], [5.655, 0.877, 19.308], [2.208, 4.99, 20.641], [0.342, 6.337, 21.137], [7.4, 9.152, 20.611], [9.234, 0.931, 19.127], [7.498, 1.208, 21.192], [3.108, 9.648, 12.543], [0.359, 5.159, 24.77], [2.111, 3.864, 24.396], [2.586, 3.309, 16.978], [3.826, 6.293, 21.18], [0.53, 3.057, 17.406], [7.36, 10.407, 24.772], [3.725, 10.011, 17.289], [5.767, 2.251, 15.274], [9.112, 5.118, 22.812], [1.903, 6.229, 19.06], [2.111, 10.367, 22.815], [5.611, 5.118, 22.814], [5.611, 2.393, 23.009], [7.364, 5.853, 21.059], [5.611, 3.865, 24.397], [7.36, 6.529, 23.296], [0.48, 3.817, 20.785], [4.595, 6.378, 12.697], [3.933, 8.998, 20.294], [2.111, 2.393, 23.007], [8.868, 3.454, 19.459], [3.86, 2.717, 24.823], [3.86, 1.278, 23.298], [5.45, 5.179, 20.691], [7.361, 7.966, 24.824], [2.109, 5.118, 22.813], [2.111, 9.114, 24.397], [9.523, 6.004, 18.852], [3.87, 0.889, 21.225], [0.359, 6.528, 23.296], [5.611, 9.115, 24.398], [0.359, 1.278, 23.297], [2.11, 7.645, 23.005], [3.86, 10.408, 24.773], [1.734, 8.846, 18.842], [0.064, 5.734, 15.117], [2.142, 10.013, 20.529], [7.549, 0.115, 16.993], [7.359, 1.279, 23.298], [3.86, 6.529, 23.296], [5.579, 9.985, 20.742], [7.307, 0.273, 14.42], [9.685, 3.542, 12.894], [2.438, 5.158, 14.283], [7.219, 2.67, 17.352], [0.225, 8.976, 20.816], [2.158, 1.114, 19.286], [9.456, 5.945, 11.923], [3.512, 7.55, 17.896], [5.27, 6.731, 15.359], [6.222, 8.459, 18.235], [4.233, 5.563, 14.192], [9.15, 8.642, 18.377], [7.074, 5.308, 16.582], [7.307, 1.689, 15.627], [5.113, 5.756, 18.75], [8.552, 2.825, 15.106], [5.02, 4.114, 13.952], [2.027, 9.697, 15.195], [3.385, 0.05, 15.68], [7.669, 8.889, 17.434], [7.043, 6.688, 11.966], [9.441, 4.645, 16.866], [6.583, 8.603, 13.032], [1.727, 7.395, 13.377], [4.32, 2.58, 17.711], [3.904, 3.763, 20.989]]}, "structure_after_r2SCAN": {"cell_angstrom": [10.5, 10.5, 30.0], "elements": "O Si Si O O O Si O O O O Si O Si Si O Si Si O O O Si Si O O O O O O O O O Si O O O Si Si O O O Si O O O O Si O Si O Si O O O O Si O O Si Si O O Si Si O O Si O Si O O O Hf O O Hf O O Hf O O O Hf Hf Hf O O Hf O O Hf O O Hf O O O Hf O O O O O O Hf Hf O O O O O O O O O O O Hf Hf O O O O O O Hf Hf O O Hf O O Hf Hf Hf O O O O Hf O Hf Hf Hf O Pm O O O O O Pm O O Mo O O Mo O O O O Mo Mo Pm Pm O O O O", "tags": "11011110011110101111101110110111100101000000001100000110011111001001000012212211222112212211122211111112211121121222122111212212221122222111122111111111111111111111111111", "positions_angstrom": [[1.61, 2.623, 9.502], [1.563, 7.885, 9.317], [0.545, 3.571, 8.775], [1.267, 3.198, 12.072], [10.314, 4.49, 9.893], [8.05, 5.589, 13.934], [4.116, 0.266, 11.676], [4.433, 6.752, 5.188], [5.133, 9.379, 5.684], [7.705, 3.031, 11.948], [4.885, 5.524, 9.44], [9.91, 5.981, 10.351], [3.591, 1.222, 15.47], [8.955, 9.348, 6.825], [6.365, 9.862, 13.386], [5.259, 4.156, 5.244], [10.331, 0.11, 11.921], [2.2, 6.426, 14.619], [9.629, 1.212, 12.798], [8.562, 1.702, 9.788], [4.557, 4.299, 16.304], [8.358, 6.497, 8.079], [1.906, 8.736, 12.366], [6.025, 1.732, 10.046], [3.403, 1.685, 11.381], [4.256, 7.725, 7.626], [8.449, 6.442, 9.723], [8.595, 7.353, 15.84], [6.817, 6.023, 8.002], [5.499, 0.438, 12.529], [3.474, 6.84, 15.588], [5.246, 9.253, 14.431], [5.804, 0.248, 9.408], [9.848, 2.943, 7.801], [9.446, 10.3, 8.039], [0.485, 9.378, 12.779], [4.066, 5.213, 5.622], [1.853, 2.128, 11.063], [5.896, 3.523, 7.655], [5.955, 1.586, 5.729], [10.474, 4.151, 5.512], [6.244, 3.152, 6.109], [1.408, 8.662, 7.862], [2.59, 8.597, 5.621], [10.284, 9.016, 5.9], [8.441, 7.936, 7.399], [7.347, 2.597, 10.471], [1.074, 0.717, 11.074], [6.064, 0.06, 6.343], [7.864, 3.404, 5.922], [1.165, 8.214, 6.329], [2.559, 4.74, 5.175], [1.379, 4.453, 7.678], [7.215, 9.944, 9.487], [1.948, 8.556, 10.73], [1.242, 4.994, 6.126], [0.971, 6.608, 6.158], [2.56, 6.618, 9.231], [7.698, 6.004, 15.408], [8.714, 0.101, 9.487], [4.596, 10.078, 10.265], [7.114, 4.089, 9.806], [9.262, 3.897, 6.587], [3.867, 6.323, 8.415], [9.455, 9.893, 10.725], [5.434, 0.229, 7.843], [4.122, 8.143, 6.028], [0.174, 7.135, 9.556], [6.134, 4.733, 8.716], [9.126, 5.378, 7.228], [7.634, 10.082, 6.186], [3.843, 5.244, 7.222], [4.931, 1.762, 19.451], [6.59, 7.131, 22.742], [6.589, 9.855, 22.549], [1.338, 1.858, 19.225], [10.089, 7.131, 22.741], [8.341, 4.645, 24.504], [1.346, 7.074, 19.142], [3.304, 3.084, 18.841], [10.092, 9.854, 22.549], [1.339, 2.204, 24.554], [10.089, 3.352, 24.13], [10.187, 4.619, 20.387], [8.393, 1.562, 19.109], [4.838, 4.646, 24.504], [10.088, 1.88, 22.741], [6.424, 3.8, 17.221], [4.839, 7.454, 24.556], [8.339, 2.203, 24.559], [10.065, 9.682, 20.478], [1.325, 0.556, 20.876], [6.935, 3.085, 19.254], [10.091, 8.601, 24.132], [1.34, 7.453, 24.555], [1.34, 9.896, 24.506], [6.63, 0.45, 19.069], [3.171, 4.532, 20.373], [1.338, 5.87, 20.871], [8.37, 8.647, 20.479], [10.161, 0.515, 18.891], [8.465, 0.714, 20.941], [3.177, 9.763, 12.583], [1.338, 4.646, 24.504], [3.09, 3.351, 24.13], [3.441, 2.76, 16.782], [4.786, 5.823, 20.919], [1.415, 2.657, 17.211], [8.339, 9.894, 24.506], [4.548, 9.463, 17.015], [6.786, 2.63, 15.167], [10.091, 4.605, 22.546], [2.903, 5.802, 18.788], [3.09, 9.854, 22.549], [6.59, 4.605, 22.548], [6.59, 1.88, 22.743], [8.328, 5.385, 20.813], [6.59, 3.352, 24.131], [8.339, 6.016, 23.03], [1.417, 3.362, 20.539], [5.234, 6.577, 13.049], [4.928, 8.51, 19.955], [3.09, 1.88, 22.741], [9.794, 3.061, 19.184], [4.84, 2.204, 24.557], [4.839, 0.765, 23.032], [6.412, 4.728, 20.407], [8.34, 7.453, 24.558], [3.089, 4.605, 22.547], [3.09, 8.601, 24.131], [10.476, 5.614, 18.63], [4.827, 0.382, 20.944], [1.339, 6.015, 23.03], [6.59, 8.602, 24.132], [1.338, 0.765, 23.031], [3.089, 7.132, 22.739], [4.839, 9.895, 24.507], [2.713, 8.4, 18.585], [0.926, 5.834, 15.418], [3.11, 9.563, 20.249], [8.708, -0.255, 16.509], [8.339, 0.766, 23.032], [4.839, 6.016, 23.03], [6.568, 9.501, 20.45], [7.447, 0.238, 14.295], [9.702, 3.529, 12.772], [2.974, 5.098, 13.941], [8.049, 2.136, 17.157], [1.219, 8.503, 20.582], [3.109, 0.662, 18.997], [9.644, 5.932, 11.907], [4.566, 7.146, 17.776], [6.12, 6.276, 15.676], [7.228, 8.373, 18.035], [4.76, 5.463, 14.315], [10.098, 8.334, 18.253], [8.108, 4.838, 16.49], [8.12, 1.578, 15.368], [5.999, 5.325, 18.48], [9.504, 2.663, 15.022], [5.405, 4.016, 13.747], [2.311, 9.252, 15.387], [3.862, -0.575, 15.493], [8.697, 8.6, 17.166], [7.372, 6.626, 12.022], [10.402, 4.314, 16.741], [7.141, 8.71, 12.628], [2.038, 7.415, 13.317], [5.232, 2.119, 17.458], [4.878, 3.3, 20.741]]}, "notes_on_the_results": {"known_limit": "Where our DFT code holds a lanthanide's 4f shell in the core, it uses pslibrary's PAW files with an added f projector. That projector was set by agreement with VASP, so a repeat in VASP isn't wholly independent. "}, "run_times": ["melt and quench of 2 cells with the learned potential PET-MAD, 64 runs (170 atoms): 2,472 to 7,018 s each on 4 vCPUs (AMD EPYC, Intel Xeon).", "r²SCAN relaxation in our DFT code, 126 runs (170 atoms): 130 to 1,284 s each on 16 vCPUs (AMD EPYC, Intel Xeon).", "HSE06 single point in our DFT code, 4 runs (170 atoms): 498 to 1,972 s each on 16 vCPUs (AMD EPYC, Intel Xeon)."]}